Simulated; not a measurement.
{"material": "amorphous Ba₀.₇Si₀.₃O₁.₃ on 4H-SiC", "family": "amorphous insulators on GaN and silicon carbide", "design": {"channel": "4H-SiC", "host": "Ba", "guest": "Si", "share": 0.3, "nitrogen": 0}, "what": "one cell of amorphous Ba₀.₇Si₀.₃O₁.₃", "formula": "Ba30O56Si13", "method": "Quenched from the melt with the learned potential PET-MAD, which also gave the vibrations, and relaxed with its cell in r²SCAN (our DFT code). The gap with vibrations is from one snapshot, so its difference from the gap at rest is noisy. A gap is at Γ. It passes over one filled level for every 20 anions, and up to as many empty ones that are spread over fewer than ten atoms. Our DFT code is version 0.2.0, and VASP is version 6.6.1, in our patched build r10. PET-MAD gives forces in two ways, as the gradient of its energy and by a quicker direct prediction, which needn't agree with it. This cell was quenched with the gradient, and the glasses in the method's own check against measurements with the direct forces. The optical permittivity is from r²SCAN in VASP.", "check_against_measurements": {"summary": "Barriers for holes were compared with 18 photoemission values from three groups, mostly of simple oxides on GaN. A change of insulator within one group's values was 0.63 eV off, against 1.03 eV for predicting no change, but among the metal oxides alone it was hardly better than predicting no change. Barriers for electrons failed the same check (1.6 eV off, no better than no change), and oxynitrides, the interface's own dipole and the other properties are unchecked.", "properties": {"barrier for holes": {"bar": "missed, with an error in a change of 0.63 eV, where 0.5 was allowed and predicting no change gives 1.03", "least_change_taken_as_resolved": "0.65 eV"}}, "failed": {"barrier for electrons": "an error in a change of 1.63 eV, against a bar of 0.50 and 1.60 for predicting no change"}}, "known_limit": "Against 12 measured cases on GaN and SiC, ten of this method's conduction edges were within about 0.8 eV, as often high as low. MgO's was about 3 eV too low, and that of an oxide of Al and Ti 1.5 eV too high. So a change in the barrier for electrons between insulators was no better than predicting none.", "caveats": ["By our own rule, a cell is partly crystallised if its cations' strongest Bragg peak is over half a perfect crystal's. Glassy ones have 0.15 to 0.4 of it, and some lie between.", "The hybrid's gaps of these glasses can miss those of real films by about 2 eV either way. Silica's is 9.9 eV against a measured 8.9 (Afanas'ev and Stesmans, 2000), and MgO's barriers on GaN are 2.3 eV for holes and 0.1 for electrons, against a measured 1.2 and 2.8 (Supardan and colleagues, 2019)."], "quench_ps": 13.8, "partly_crystallised": false, "density_g_cm3": 4.621, "optical_permittivity_zz": 3.024, "gap_ev": {"r2scan": 3.341, "hse06": 4.243, "dielectric_dependent_pbe0": 5.638, "dielectric_dependent_pbe0_with_vibrations": 5.55}, "cations": {"Ba": {"anions_around": 5.933, "median_bond_angstrom": 2.752}, "Si": {"anions_around": 4.0, "median_bond_angstrom": 1.639}}, "largest_force_left_ev_angstrom": 0.045, "structure_from_learned_potential": {"lattice_angstrom": [[12.503, 0.0, 0.0], [0.0, 12.503, 0.0], [0.0, 0.0, 12.503]], "sites_fractional": [["Ba", 0.196, 0.7478, 0.6025], ["Ba", 0.7374, 0.4101, 0.1031], ["Ba", 0.2599, 0.2595, 0.9798], ["Ba", 0.169, 0.6983, 0.2609], ["Ba", 0.3079, 0.333, 0.264], ["O", 0.6053, 0.0369, 0.5743], ["O", 0.1817, 0.8167, 0.4178], ["Ba", 0.467, 0.1664, 0.4942], ["O", 0.1962, 0.8197, 0.9128], ["O", 0.0481, 0.892, 0.665], ["O", 0.7302, 0.1449, 0.8643], ["O", 0.4421, 0.7788, 0.7171], ["O", 0.6582, 0.4772, 0.3921], ["Ba", 0.0668, 0.9765, 0.4583], ["O", 0.5372, 0.6574, 0.5659], ["O", 0.859, 0.8263, 0.2573], ["O", 0.3277, 0.3418, 0.5903], ["O", 0.4103, 0.7809, 0.9345], ["Si", 0.6414, 0.3473, 0.3844], ["O", 0.2453, 0.4633, 0.1086], ["Si", 0.8451, 0.5105, 0.832], ["O", 0.992, 0.0961, 0.6495], ["Ba", 0.0948, 0.0089, 0.038], ["O", 0.7438, 0.9978, 0.3324], ["Ba", 0.2269, 0.006, 0.7805], ["O", 0.5965, 0.8467, 0.8569], ["Ba", 0.5723, 0.1368, 0.2346], ["Ba", 0.7832, 0.9427, 0.9164], ["O", 0.7167, 0.7923, 0.4059], ["O", 0.8978, 0.9542, 0.0913], ["Si", 0.4708, 0.8399, 0.8304], ["O", 0.3759, 0.1634, 0.1689], ["O", 0.5146, 0.3212, 0.3529], ["Si", 0.6969, 0.178, 0.987], ["O", 0.4602, 0.0122, 0.3604], ["Ba", 0.9112, 0.3951, 0.3903], ["Ba", 0.4392, 0.6261, 0.1639], ["Si", 0.9023, 0.8305, 0.1309], ["O", 0.603, 0.2668, 0.9989], ["O", 0.0911, 0.3076, 0.2656], ["Ba", 0.2897, 0.0063, 0.2717], ["O", 0.349, 0.6068, 0.6464], ["O", 0.1362, 0.5286, 0.9358], ["Si", 0.7978, 0.8835, 0.3617], ["Ba", 0.5435, 0.8722, 0.4812], ["Ba", 0.5658, 0.0879, 0.756], ["Ba", 0.9329, 0.2312, 0.8593], ["O", 0.2371, 0.2773, 0.77], ["Ba", 0.5258, 0.4068, 0.8691], ["O", 0.9855, 0.1855, 0.4025], ["O", 0.7267, 0.4583, 0.821], ["Ba", 0.7889, 0.098, 0.53], ["O", 0.0237, 0.7839, 0.1261], ["O", 0.3207, 0.1347, 0.6403], ["O", 0.8446, 0.9478, 0.7061], ["O", 0.2007, 0.1708, 0.3871], ["O", 0.2697, 0.069, 0.9553], ["Ba", 0.6825, 0.4926, 0.6118], ["Ba", 0.0293, 0.4108, 0.092], ["Si", 0.2889, 0.7837, 0.9928], ["O", 0.6171, 0.5763, 0.1077], ["O", 0.873, 0.5481, 0.5546], ["O", 0.9271, 0.4551, 0.7408], ["O", 0.4221, 0.9579, 0.8197], ["O", 0.4558, 0.264, 0.7442], ["Ba", 0.0127, 0.6937, 0.9281], ["Si", 0.2498, 0.5301, 0.9974], ["Ba", 0.8635, 0.1185, 0.2069], ["Si", 0.0888, 0.1897, 0.319], ["O", 0.3033, 0.848, 0.1056], ["O", 0.8855, 0.9049, 0.4557], ["O", 0.6676, 0.2966, 0.5034], ["Si", 0.9745, 0.5158, 0.6298], ["O", 0.5351, 0.5891, 0.7648], ["O", 0.8244, 0.7606, 0.0526], ["O", 0.2714, 0.6576, 0.0345], ["O", 0.8082, 0.2247, 0.0396], ["O", 0.0659, 0.2282, 0.9974], ["Ba", 0.1239, 0.2414, 0.5713], ["Ba", 0.426, 0.5003, 0.4709], ["Ba", 0.864, 0.7616, 0.614], ["Si", 0.3384, 0.2553, 0.6892], ["O", 0.3431, 0.4855, 0.9212], ["O", 0.0762, 0.0857, 0.2409], ["O", 0.8887, 0.4918, 0.2263], ["O", 0.7203, 0.2904, 0.295], ["O", 0.0507, 0.428, 0.5737], ["O", 0.9956, 0.0073, 0.8443], ["Ba", 0.2131, 0.4814, 0.7398], ["Ba", 0.6681, 0.6651, 0.9315], ["O", 0.0442, 0.6215, 0.6631], ["Ba", 0.4366, 0.0112, 0.0272], ["Si", 0.9692, 0.9857, 0.7178], ["Ba", 0.7491, 0.6318, 0.2654], ["Si", 0.4678, 0.6537, 0.6761], ["O", 0.6578, 0.0684, 0.0483], ["O", 0.8915, 0.4893, 0.9505], ["O", 0.3341, 0.5682, 0.3186], ["O", 0.8392, 0.6392, 0.8043]]}, "structure_after_r2scan": {"lattice_angstrom": [[12.601, 0.522, 0.214], [0.522, 12.392, 0.172], [0.214, 0.172, 12.41]], "sites_fractional": [["Ba", 0.2032, 0.7537, 0.5965], ["Ba", 0.7579, 0.4027, 0.0934], ["Ba", 0.2486, 0.2562, 0.9858], ["Ba", 0.2065, 0.7003, 0.2507], ["Ba", 0.2819, 0.3331, 0.2801], ["O", 0.6049, 0.0457, 0.5714], ["O", 0.2089, 0.8348, 0.4116], ["Ba", 0.4651, 0.1775, 0.4991], ["O", 0.2146, 0.8087, 0.911], ["O", 0.0383, 0.8818, 0.6786], ["O", 0.6771, 0.2155, 0.8474], ["O", 0.4386, 0.7801, 0.714], ["O", 0.6504, 0.4808, 0.3704], ["Ba", 0.0603, 0.9759, 0.4672], ["O", 0.5284, 0.6605, 0.5544], ["O", 0.867, 0.8178, 0.2662], ["O", 0.3662, 0.3455, 0.6393], ["O", 0.4265, 0.7754, 0.9355], ["Si", 0.6397, 0.3501, 0.373], ["O", 0.2401, 0.4574, 0.1102], ["Si", 0.8707, 0.5077, 0.8148], ["O", 0.9916, 0.0943, 0.6703], ["Ba", 0.0964, 0.9963, 0.0573], ["O", 0.7501, 0.0052, 0.3255], ["Ba", 0.2217, 0.9998, 0.783], ["O", 0.5998, 0.8418, 0.8359], ["Ba", 0.5666, 0.141, 0.2233], ["Ba", 0.7811, 0.9542, 0.9419], ["O", 0.7201, 0.8018, 0.414], ["O", 0.8961, 0.9589, 0.1062], ["Si", 0.473, 0.8372, 0.8251], ["O", 0.3636, 0.1704, 0.1651], ["O", 0.5174, 0.3272, 0.3365], ["Si", 0.6612, 0.1997, 0.9773], ["O", 0.4647, 0.0257, 0.3631], ["Ba", 0.9044, 0.4028, 0.386], ["Ba", 0.4695, 0.4843, 0.15], ["Si", 0.9086, 0.8304, 0.1389], ["O", 0.5882, 0.3021, 0.0301], ["O", 0.0752, 0.3058, 0.2695], ["Ba", 0.2946, 0.0043, 0.2868], ["O", 0.3503, 0.6085, 0.6508], ["O", 0.1468, 0.5538, 0.9397], ["Si", 0.8014, 0.8869, 0.3651], ["Ba", 0.5434, 0.8784, 0.4893], ["Ba", 0.5768, 0.0658, 0.7664], ["Ba", 0.9259, 0.233, 0.8711], ["O", 0.2103, 0.28, 0.7717], ["Ba", 0.5251, 0.3851, 0.8332], ["O", 0.9778, 0.1876, 0.4174], ["O", 0.7532, 0.4747, 0.7859], ["Ba", 0.7819, 0.1079, 0.5251], ["O", 0.0323, 0.7837, 0.1238], ["O", 0.3131, 0.1405, 0.6426], ["O", 0.8366, 0.9614, 0.7243], ["O", 0.1919, 0.1727, 0.4008], ["O", 0.2483, 0.0649, 0.9558], ["Ba", 0.6884, 0.5063, 0.5929], ["Ba", 0.0314, 0.4284, 0.0904], ["Si", 0.3054, 0.7731, 0.9956], ["O", 0.6299, 0.5701, 0.0944], ["O", 0.8784, 0.5594, 0.5479], ["O", 0.9638, 0.4589, 0.7233], ["O", 0.417, 0.9574, 0.8194], ["O", 0.416, 0.2174, 0.8107], ["Ba", 0.024, 0.7291, 0.9151], ["Si", 0.2581, 0.5301, 0.0009], ["Ba", 0.8732, 0.1348, 0.2076], ["Si", 0.0817, 0.1893, 0.3323], ["O", 0.2996, 0.8451, 0.104], ["O", 0.8848, 0.9078, 0.4591], ["O", 0.6555, 0.3069, 0.4989], ["Si", 0.991, 0.5223, 0.6041], ["O", 0.5404, 0.5837, 0.7539], ["O", 0.8318, 0.7711, 0.0593], ["O", 0.301, 0.6457, 0.042], ["O", 0.7798, 0.1902, 0.0287], ["O", 0.0368, 0.2306, 0.0222], ["Ba", 0.1117, 0.2397, 0.59], ["Ba", 0.4305, 0.4984, 0.4725], ["Ba", 0.8658, 0.7684, 0.622], ["Si", 0.3294, 0.2442, 0.7176], ["O", 0.3475, 0.4668, 0.9247], ["O", 0.08, 0.0813, 0.26], ["O", 0.8782, 0.4976, 0.2163], ["O", 0.727, 0.2849, 0.2923], ["O", 0.0622, 0.4338, 0.5341], ["O", 0.9881, 0.9881, 0.8632], ["Ba", 0.2125, 0.4868, 0.745], ["Ba", 0.6703, 0.6529, 0.912], ["O", 0.0564, 0.626, 0.6304], ["Ba", 0.4199, 0.0079, 0.0244], ["Si", 0.9623, 0.9825, 0.7349], ["Ba", 0.7361, 0.6486, 0.249], ["Si", 0.4655, 0.654, 0.6711], ["O", 0.6098, 0.0839, 0.0057], ["O", 0.9014, 0.4503, 0.9299], ["O", 0.3379, 0.5415, 0.3112], ["O", 0.869, 0.64, 0.8126]]}, "run_times": ["r²SCAN and HSE06 on the channel's crystal in our DFT code (8 atoms): 8 s on 16 vCPUs (Intel Xeon).", "melt and quench of the insulator on the channel with PET-MAD, 10 runs (272 atoms): 1,048 to 2,804 s each on 16 vCPUs (AMD EPYC, Intel Xeon).", "r²SCAN relaxation of the stack in our DFT code, 10 runs (368 atoms): 197 to 683 s each on 16 vCPUs (AMD EPYC, Intel Xeon).", "melt, quench and vibrations of the glass with PET-MAD, on its energy's gradient, 6 runs (99 atoms): 2,307 to 2,384 s each on 4 vCPUs (AMD EPYC).", "r²SCAN relaxation of the glass in our DFT code, 6 runs (99 atoms): 312 to 869 s each on 16 vCPUs (AMD EPYC, Intel Xeon).", "levels of the glass in our DFT code, once with HSE06 and twice with dielectric-dependent PBE0, 6 runs (99 atoms): 325 to 898 s each on 16 vCPUs (AMD EPYC, Intel Xeon)."]}